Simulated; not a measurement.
{"formula": "Li3MnCl6", "space_group": "P2_1/c", "property": "band gap", "method": {"name": "HSE06, without phonons or spin–orbit coupling", "program": "dft", "known_error": "In our tests on 44 magnetic insulators of 3d metals, HSE06 missed the measured gap, mostly an edge of absorption, by 0.7 eV on average, and was usually too wide."}, "notes": ["Coordinates of k are in the reciprocal axes of the conventional cell.", "The remaining notes are on the crystal's structure and ground state.", "r²SCAN+U can choose the wrong magnetic order, or give one to a crystal that really has none."], "caution": "The crystal's structure or ground state is in some doubt; see the notes after the results.", "values": {"band_gap_eV": 2.19, "gap_type": "indirect, but nearly direct", "valence_top_at": "zone-boundary point k = (0.5, 0, −0.5)", "conduction_bottom_at": "zone-boundary point k = (0, 0.5, 0.5)", "least_direct_gap_eV": 2.2, "least_direct_gap_at": "zone-boundary point k = (0, 0.5, 0)", "sizes_of_the_largest_moments_within_atomic_spheres_μB": {"Mn": 3.75}}, "structure": {"cell": {"a": 6.167, "b": 6.84, "c": 10.975, "beta": 118.84}, "sites": [["Li", "2a", 0, 0, 0], ["Li", "4e", 0.1444, 0.1134, 0.6768], ["Mn", "2d", 0.5, 0, 0.5], ["Cl", "4e", 0.1122, 0.0545, 0.2487], ["Cl", "4e", 0.2443, 0.6721, 0.064], ["Cl", "4e", 0.4002, 0.2169, 0.0731]], "relaxed_in": "r²SCAN+U (U = 1.7 eV on Mn)", "starting_structure": "a calculated one from the Alexandria database"}, "ground_state": {"method": "r²SCAN+U", "program": "dft", "energy_above_hull_meV_per_atom": 47, "band_gap_eV": 1.12, "magnetic_order": "antiferromagnetic", "kind_of_order_is_decided_in_this_method": false}, "notes_on_the_results": {"notes": ["The remaining notes are on the crystal's structure and ground state.", "The magnetic order is undecided, since the lowest states are too close to rank with confidence."]}, "run_times": {"this_property": ["HSE06 single point with band energies (20 atoms, 24 k-points, bands at 5 k-points, spin-polarised): 85 s on 16 vCPUs (Intel Xeon)."]}}